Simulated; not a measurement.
{"formula": "ScRuSn", "space_group": "P4/nmm", "property": "Mössbauer parameters", "of": {"nucleus": "99Ru"}, "method": {"name": "r²SCAN", "program": "dft", "known_error": "In our tests its isomer shifts missed 11 measured ones by 0.06 mm/s on average, of a range of 1.9."}, "notes": ["The parameters are for atoms at rest. Velocities are for the γ ray of 89.4 keV. The coupling is eQVzz, for the excited level's tabulated quadrupole moment Q of +231 mb (Stone, IAEA, INDC(NDS)-0833, 2021).", "The isomer shift is against Ru metal, from the density at the nucleus by a straight line that is fitted to the measured shifts of 11 sites. Four of those are complex ions, which we calculated in salts of our own choice. We haven't compared this nucleus's calculated couplings with measured ones.", "Spin–orbit coupling is left out, which can move the gradients at and beside Sn. In our tests it moved some heavy elements' by next to nothing, and Bi's in Bi₂Se₃ by over half."], "caution": "The crystal's structure or ground state is in some doubt; see the notes after the results.", "structure": {"origin_choice": 2, "cell": {"a": 4.389, "c": 6.39}, "sites": [["Sc", "2c", 0.25, 0.25, 0.2645], ["Ru", "2a", 0.75, 0.25, 0], ["Sn", "2c", 0.25, 0.25, 0.7516]], "relaxed_in": "r²SCAN", "starting_structure": "a calculated one from the Open Quantum Materials Database"}, "values": {"sites": {"Ru": {"isomer_shift_mm_per_s": -0.41, "quadrupole_coupling_mm_per_s": 0.29, "Vzz_1e21_V_per_m2": 3.78, "asymmetry": 0, "Vzz_axis": "along c"}}}, "ground_state": {"method": "r²SCAN", "program": "dft", "energy_above_hull_meV_per_atom": 59, "magnetic_order": "none"}, "notes_on_the_results": {"notes": ["By Löwdin's projections, Ru's d orbitals hold 7.56 electrons, and dxy + dx²−y² − (dxz + dyz)/2 − dz² is −0.15, with z along the axis of Vzz. These counts move charge from anions to cations, so they compare only between sites with like neighbours, and to about 0.03 electron. A positive imbalance makes Vzz more positive, but uneven p orbitals, which aren't counted, often outweigh it.", "The remaining notes are on the crystal's structure and ground state.", "The crystal lies 59 meV per atom above another structure of this formula, one from OQMD in space group I4/mmm."]}, "run_times": {"this_property": ["r²SCAN single point with electric field gradients (6 atoms, 3,042 k-points): 15 s on 16 vCPUs (Intel Xeon).", "r²SCAN single point with electric field gradients (6 atoms, 1,400 k-points): 20 s on 4 vCPUs (Intel Xeon).", "r²SCAN single point (6 atoms, 720 k-points): 25 s on 4 vCPUs (Intel Xeon).", "Together these used 7.0 vCPU-minutes."]}}